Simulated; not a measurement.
{"formula": "PbSe", "space_group": "P6_3/mmc", "property": "effective masses", "method": {"name": "r²SCAN+rVV10 without spin–orbit coupling or phonons, as the bare bands' conductivity masses, averaged over each edge's carriers at 300 K", "program": "The DFT code and BoltzTraP2 26.3.1", "known_error": "In our tests on two lead chalcogenides, of whose gaps spin–orbit coupling takes much, masses without it were about four times the measured ones or more."}, "notes": ["A carrier's mass is the harmonic mean over directions.", "The distance to the next band is the least at one k-point, among the states within 0.1 eV of the edge.", "Spin–orbit coupling splits a degenerate valence top, and can make the holes' density-of-states mass lighter.", "The remaining notes are on the crystal's structure and ground state.", "Without spin–orbit coupling, the gap in r²SCAN+rVV10 of a compound of Pb, Bi or Po can be far wider than the real one, as it is in PbTe and Bi₂Te₃.", "With spin–orbit coupling a gap in r²SCAN+rVV10 is usually too narrow, so it needn't be nearer the real one than the gap without."], "caution": "Some of these results are doubtful; see the notes after them.", "values": {"electron_mass_mₑ": 0.27, "electron_masses_by_direction_mₑ": {"in the ab plane": 1.4, "along c": 0.1}, "electron_density_of_states_mass_mₑ": 2.5, "effective_density_of_conduction_states_at_300_K_per_cm3": 1e+20, "conduction_bottom_at": "H", "distance_to_the_next_conduction_band_eV": 0.0, "hole_mass_mₑ": 0.27, "hole_masses_by_direction_mₑ": {"in the ab plane": 0.37, "along c": 0.17}, "hole_density_of_states_mass_mₑ": 0.74, "effective_density_of_valence_states_at_300_K_per_cm3": 1.6e+19, "valence_top_at": "H", "distance_to_the_next_valence_band_eV": 0.0}, "measured": ["Measured on PbSe (Fm-3m): electron mass 0.07 m_e (300 K).", "Measured on PbSe (Fm-3m): electron mass 0.3 m_e (average weighted mass).", "Measured on PbSe (NaCl type, Fm-3m): electron mass 0.3 m_e (300 K, density-of-states).", "Measured on PbSe (halite, Fm-3m): hole mass 0.34 m_e.", "Measured on PbSe (Fm-3m): hole mass 0.34 m_e (300 K).", "Measured on PbSe (Fm-3m): hole mass 0.34 m_e (weighted average)."], "structure": {"cell": {"a": 5.148, "c": 6.164}, "sites": [["Pb", "2c", "1/3", "2/3", 0.25], ["Se", "2d", "1/3", "2/3", 0.75]], "relaxed_in": "r²SCAN+rVV10", "starting_structure": "a calculated one from the Alexandria database"}, "ground_state": {"method": "r²SCAN+rVV10", "program": "dft", "energy_above_hull_meV_per_atom": 158, "magnetic_order": "none"}, "notes_on_the_results": {"notes": ["Spin–orbit coupling, which is left out, takes much of HSE06's gap, so the real masses may be far from these, and even several times lighter.", "Two bands meet at the conduction bottom, to within 5 meV.", "Two bands meet at the valence top, to within 5 meV.", "The remaining notes are on the crystal's structure and ground state.", "The crystal lies 158 meV per atom above another structure of this formula, a measured one (COD 9011360) in space group Fm-3m."]}, "run_times": {"this_property": ["r²SCAN+rVV10 single point with band energies, 4 runs (4 atoms, 100 k-points): from 11 s (bands at 40 k-points) to 17 s (bands at 248 k-points) on 4 vCPUs (Intel Xeon), summing to 61 s.", "r²SCAN+rVV10 single point with band energies, 2 runs (4 atoms, 100 k-points, bands at 320 k-points): 7 to 9 s each on 16 vCPUs (Intel Xeon).", "BoltzTraP2, band interpolation and Boltzmann transport (4 atoms, 4 bands, 702 irreducible k-points): 32 s on 4 vCPUs (AMD EPYC).", "Together these used 10 vCPU-minutes."]}}